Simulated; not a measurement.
{"material": "amorphous SiO₂/largely crystalline HfO₂ with an oxide layer of 50% Sm and 50% Sr", "family": "dipole layers between amorphous silica and largely crystalline hafnia", "design": {"dopant": "Sm", "codopant": "Sr", "share": 50}, "added_cations_1e14_per_cm2": {"Sm": 3.63, "Sr": 3.63}, "method": "Learned potentials made this structure. NEP89 quenched the two films, and PET-MAD relaxed them, and then, with every mass set to 25 u, melted the middle of the stack at 5000 K, held it at 3200 K for 4.5 ps, cooled it to 1400 K in 9 ps and then to 100 K, and relaxed it. r²SCAN in our DFT code at 500 eV (PAW, Γ point, dipole correction) then relaxed it for up to 12 steps, towards 0.12 eV/Å. Atoms tagged 0 stayed where the potentials put them, and those tagged 2 moved as one body. The undoped stacks' and crystalline oxides' values were calculated beforehand in our DFT code, with the same PAW files. A threshold shift is the vacuum step of a blank, which is the same stack with a layer of HfO₂, less this stack's. The learned potential is poor for open 4f shells, so it melted Y in place of Sm, and only the DFT relaxation tells the two apart. There Sm is trivalent, with its 4f electrons held in the core, so their levels are left out of the gap.", "check_against_measurements": "This method missed its check: for six elements, differences between mean shifts were 0.32 V off, where 0.25 was allowed and predicting no change gives 0.44. That supports a large change's direction, and not its size. The other quantities are unchecked. No measured shift was compared for Sm. Measured with Sr alone, in other stacks: the most negative of five caps of unknown dose (Kirsch et al., Applied Physics Letters, 2008), whose shifts were 0.25 to 0.6 V in size (Sivasubramani et al., VLSI Symposium 2007).", "limits": "There is no silicon channel, gate metal or fixed charge, and the layer was put at the interface by hand. The potentials have no explicit long-range electrostatics. PET-MAD's energies favour large dipoles more than r²SCAN's do, so it probably exaggerates differences between layers. The slab's free faces can set its gap. The melt's height is fixed by an assumed volume for each oxide, which the added thickness mostly repeats.", "note": "This is one small glass. Its step scatters from glass to glass by 0.6 to 1.2 V, depending on the layer, so only the mean of many is a prediction. A state's shares are as our DFT code divides it among the atoms, and another division would give other shares.", "caution": "Some of these results are doubtful; see the notes after them.", "zero_of_the_shifts": "The blank only adds HfO₂ to HfO₂, which should shift nothing, yet its vacuum step lies 0.26 ± 0.05 V from that of the stack with no layer, for an unknown cause. So the zero of these shifts is unsure by about that much, and those from the blank were mostly more negative than the measured ones.", "threshold_shift_of_all_cells_V": {"mean": -0.923, "standard_error": 0.067, "cells": 128, "mean_from_the_stack_with_no_layer": -0.659}, "r2SCAN": {"vacuum_step_hafnia_less_silica_eV": -0.741, "slab_gap_eV": 4.482, "highest_filled_state_shares": {"O": 0.95, "Si": 0.0, "Hf": 0.05, "Sm": 0.0, "Sr": 0.0}, "lowest_empty_state_shares": {"O": 0.58, "Si": 0.03, "Hf": 0.31, "Sm": 0.04, "Sr": 0.05}, "threshold_shift_V": -0.647, "largest_force_left_eV_per_angstrom": 0.102, "dopants": {"Sm": {"effective_coordination_number": 5.37, "oxygen_bond_angstrom": 2.336, "share_of_its_oxygens_on_Si": 0.56, "share_of_its_oxygens_on_Hf": 0.5}, "Sr": {"effective_coordination_number": 5.67, "oxygen_bond_angstrom": 2.568, "share_of_its_oxygens_on_Si": 0.48, "share_of_its_oxygens_on_Hf": 0.74}}, "Si_O_Si_bridges": 40, "oxygens_on_one_Si": 16, "O_O_bonds": 0}, "structure_from_the_learned_potentials": {"cell_angstrom": [10.5, 10.5, 29.0], "elements": "O O O Si O O Si Si O O O O O O Si O O Si Si O O O Si O O Si Si Si Si O O O Si Si O O O O O O O O O Si O Si O O O O O O Si Si Si O Si O Si O Si O O Si O Si Si O O O O O O O Hf O O O Hf O O O Hf O O O O Hf Hf Hf O Hf Hf Hf O Hf Hf O Hf O Hf Hf O O O Hf Hf O O O O O Hf O O O Hf O O O Hf Hf O Hf O Hf Hf O O O O O O O O O Hf O O O O O O O Sm Sr Sr Sr Sm O Sr O O O O O O O Sm O O Sm", "tags": "001010111011001110000110000011110101011110001100110011000111111100001100212122211211121222112121112111212212211112122212222121111112221122221212111111111111111111", "positions_angstrom": [[1.993, 1.491, 8.87], [4.124, 2.274, 7.473], [8.843, 8.306, 12.329], [9.264, 4.665, 5.948], [8.796, 8.522, 9.732], [5.684, 2.677, 5.441], [4.499, 9.476, 9.463], [0.273, 3.466, 15.311], [3.34, 1.918, 12.554], [8.797, 4.752, 7.503], [5.712, 8.415, 9.779], [0.773, 5.579, 9.356], [2.145, 7.383, 7.933], [10.11, 0.345, 8.625], [5.181, 4.303, 10.078], [7.33, 6.641, 10.801], [3.784, 3.57, 9.605], [0.971, 0.713, 7.862], [4.201, 2.12, 5.867], [4.209, 0.537, 5.505], [8.827, 8.846, 5.958], [1.556, 3.236, 14.33], [8.749, 10.07, 9.226], [0.707, 1.694, 6.58], [6.186, 9.282, 5.938], [2.077, 8.446, 6.7], [9.853, 7.606, 6.268], [4.667, 9.713, 6.326], [3.979, 0.511, 11.931], [1.637, 8.114, 12.443], [5.831, 3.536, 11.383], [6.422, 4.379, 9.021], [0.854, 7.152, 8.898], [8.403, 0.589, 12.227], [7.365, 2.613, 7.572], [9.372, 3.958, 14.562], [4.688, 10.034, 7.914], [3.896, 9.786, 13.037], [8.91, 3.915, 9.784], [9.648, 6.09, 11.154], [4.102, 0.569, 15.345], [10.065, 7.369, 7.894], [2.804, 2.816, 5.294], [7.881, 3.848, 8.49], [2.06, 0.011, 11.364], [6.156, 2.37, 12.506], [1.689, 9.894, 7.305], [1.978, 3.761, 7.571], [7.814, 2.143, 12.434], [4.882, 5.855, 10.51], [3.549, 8.567, 6.025], [7.71, 10.076, 7.961], [3.204, 9.969, 14.525], [10.266, 4.762, 10.344], [2.926, 2.761, 8.44], [8.186, 3.61, 5.275], [1.425, 3.113, 6.186], [0.817, 8.273, 10.057], [5.78, 7.183, 10.845], [5.664, 7.686, 12.381], [1.986, 8.889, 11.073], [5.888, 3.011, 13.943], [4.392, 0.325, 10.332], [8.744, 7.471, 10.958], [9.304, 6.249, 5.532], [7.235, 2.443, 5.95], [7.643, 9.903, 6.351], [7.726, 0.898, 5.659], [8.272, 0.34, 10.601], [0.416, 3.703, 11.339], [0.268, 4.088, 5.615], [0.856, 7.983, 5.717], [8.205, 4.995, 23.672], [7.285, 5.134, 16.292], [1.661, 3.242, 23.296], [1.6, 8.439, 19.668], [8.203, 1.496, 23.668], [0.189, 10.243, 21.911], [9.576, 8.492, 22.197], [4.151, 1.392, 20.093], [5.588, 0.921, 12.262], [0.187, 3.244, 21.909], [7.001, 8.322, 13.691], [7.695, 10.257, 13.47], [9.22, 3.283, 18.047], [2.912, 10.25, 21.713], [6.59, 4.487, 18.977], [1.662, 10.243, 23.298], [1.662, 6.742, 23.292], [6.912, 6.742, 23.3], [4.229, 2.932, 18.086], [2.952, 3.112, 19.597], [4.328, 8.495, 22.194], [2.613, 10.185, 19.565], [2.956, 8.495, 23.664], [8.09, 10.369, 19.431], [4.848, 8.871, 16.865], [10.299, 7.688, 15.515], [6.908, 3.242, 23.297], [1.636, 1.468, 19.788], [8.02, 3.269, 19.628], [10.484, 4.974, 18.371], [0.513, 1.494, 23.724], [3.284, 8.575, 10.109], [2.956, 4.992, 23.663], [9.575, 1.493, 22.197], [0.185, 1.557, 18.257], [5.764, 8.497, 23.725], [5.438, 3.242, 21.906], [1.485, 6.366, 18.26], [9.406, 1.488, 20.006], [4.247, 7.201, 17.749], [5.337, 1.21, 18.392], [2.914, 6.744, 21.708], [3.698, 5.03, 20.007], [5.44, 6.745, 21.91], [4.323, 1.492, 22.197], [0.515, 4.996, 23.722], [0.387, 4.863, 16.223], [8.163, 10.243, 21.713], [6.911, 10.243, 23.297], [9.574, 4.993, 22.197], [8.206, 8.493, 23.67], [5.777, 4.164, 17.079], [0.515, 8.49, 23.723], [3.05, 6.952, 19.529], [9.022, 5.958, 15.702], [9.146, 0.144, 17.77], [6.856, 1.576, 19.653], [1.344, 3.494, 18.45], [6.347, 2.254, 16.894], [8.162, 6.743, 21.714], [0.19, 6.742, 21.903], [5.763, 4.993, 23.721], [6.439, 9.813, 18.264], [9.217, 6.491, 17.697], [4.327, 4.993, 22.192], [5.762, 1.492, 23.723], [2.909, 3.239, 21.71], [2.954, 1.495, 23.672], [6.266, 8.6, 15.492], [8.159, 3.247, 21.713], [9.081, 8.63, 19.789], [5.442, 10.244, 21.904], [3.817, 2.633, 14.719], [8.139, 1.629, 15.494], [2.566, 6.252, 15.962], [8.028, 4.698, 12.607], [1.173, 1.903, 12.385], [9.948, 0.58, 12.704], [7.385, 6.778, 19.419], [7.979, 6.636, 14.125], [4.218, 4.478, 15.858], [1.665, 10.433, 14.322], [4.14, 8.544, 20.118], [3.906, 10.309, 17.97], [3.356, 8.593, 15.441], [0.052, 2.11, 16.168], [0.04, 8.471, 18.029], [1.212, 10.327, 17.962], [9.363, 4.925, 20.072], [0.168, 8.962, 13.704]]}, "structure_after_r2SCAN": {"cell_angstrom": [10.5, 10.5, 29.0], "elements": "O O O Si O O Si Si O O O O O O Si O O Si Si O O O Si O O Si Si Si Si O O O Si Si O O O O O O O O O Si O Si O O O O O O Si Si Si O Si O Si O Si O O Si O Si Si O O O O O O O Hf O O O Hf O O O Hf O O O O Hf Hf Hf O Hf Hf Hf O Hf Hf O Hf O Hf Hf O O O Hf Hf O O O O O Hf O O O Hf O O O Hf Hf O Hf O Hf Hf O O O O O O O O O Hf O O O O O O O Sm Sr Sr Sr Sm O Sr O O O O O O O Sm O O Sm", "tags": "001010111011001110000110000011110101011110001100110011000111111100001100212122211211121222112121112111212212211112122212222121111112221122221212111111111111111111", "positions_angstrom": [[1.993, 1.491, 8.87], [4.124, 2.274, 7.473], [8.765, 8.419, 12.254], [9.264, 4.665, 5.948], [8.825, 8.554, 9.688], [5.684, 2.677, 5.441], [4.5, 9.49, 9.446], [0.121, 3.67, 15.127], [3.408, 1.98, 12.475], [8.797, 4.752, 7.503], [5.736, 8.449, 9.694], [0.753, 5.585, 9.327], [2.145, 7.383, 7.933], [10.11, 0.345, 8.625], [5.162, 4.349, 9.994], [7.291, 6.693, 10.741], [3.762, 3.602, 9.579], [0.971, 0.713, 7.862], [4.201, 2.12, 5.867], [4.209, 0.537, 5.505], [8.827, 8.846, 5.958], [1.462, 3.457, 14.233], [8.741, 10.098, 9.215], [0.707, 1.694, 6.58], [6.186, 9.282, 5.938], [2.077, 8.446, 6.7], [9.853, 7.606, 6.268], [4.667, 9.713, 6.326], [4.004, 0.56, 11.875], [1.688, 8.127, 12.456], [5.808, 3.577, 11.282], [6.408, 4.421, 8.945], [0.854, 7.152, 8.898], [8.348, 0.668, 12.164], [7.365, 2.613, 7.572], [9.227, 4.144, 14.363], [4.688, 10.034, 7.914], [3.932, 9.853, 12.993], [8.871, 3.951, 9.798], [9.605, 6.163, 11.114], [4.22, 0.578, 15.305], [10.065, 7.369, 7.894], [2.804, 2.816, 5.294], [7.881, 3.848, 8.49], [2.05, -0.006, 11.329], [6.12, 2.419, 12.406], [1.689, 9.894, 7.305], [1.978, 3.761, 7.571], [7.784, 2.225, 12.349], [4.852, 5.897, 10.417], [3.549, 8.567, 6.025], [7.71, 10.076, 7.961], [3.206, 10.107, 14.447], [10.224, 4.832, 10.33], [2.926, 2.761, 8.44], [8.186, 3.61, 5.275], [1.425, 3.113, 6.186], [0.848, 8.26, 10.063], [5.739, 7.226, 10.766], [5.564, 7.761, 12.273], [2.019, 8.88, 11.069], [5.86, 3.09, 13.827], [4.36, 0.354, 10.275], [8.696, 7.534, 10.923], [9.304, 6.249, 5.532], [7.235, 2.443, 5.95], [7.643, 9.903, 6.351], [7.726, 0.898, 5.659], [8.203, 0.382, 10.547], [0.402, 3.813, 11.318], [0.268, 4.088, 5.615], [0.856, 7.983, 5.717], [7.878, 5.238, 23.407], [7.083, 5.285, 16.07], [1.334, 3.485, 23.031], [1.341, 8.665, 19.406], [7.876, 1.739, 23.403], [-0.137, 10.487, 21.646], [9.249, 8.736, 21.932], [3.878, 1.656, 19.798], [5.626, 0.948, 12.148], [-0.139, 3.488, 21.644], [6.876, 8.456, 13.586], [7.661, 10.366, 13.436], [8.926, 3.522, 17.777], [2.586, 10.493, 21.448], [6.286, 4.736, 18.791], [1.335, 10.486, 23.033], [1.335, 6.985, 23.027], [6.586, 6.986, 23.035], [3.82, 3.111, 17.687], [2.663, 3.336, 19.323], [4.001, 8.738, 21.93], [2.327, 10.413, 19.31], [2.629, 8.738, 23.399], [7.79, 10.623, 19.172], [4.711, 9.018, 16.739], [10.105, 7.846, 15.385], [6.582, 3.486, 23.032], [1.347, 1.699, 19.57], [7.732, 3.502, 19.369], [10.216, 5.2, 18.159], [0.186, 1.737, 23.459], [3.327, 8.559, 10.124], [2.629, 5.236, 23.398], [9.249, 1.736, 21.932], [-0.08, 1.793, 18.036], [5.438, 8.74, 23.46], [5.111, 3.485, 21.642], [1.237, 6.561, 18.043], [9.092, 1.738, 19.757], [4.122, 7.312, 17.595], [5.0, 1.44, 18.066], [2.587, 6.988, 21.444], [3.418, 5.236, 19.748], [5.113, 6.988, 21.645], [3.996, 1.736, 21.932], [0.188, 5.239, 23.457], [0.196, 5.064, 16.036], [7.837, 10.487, 21.448], [6.584, 10.486, 23.032], [9.247, 5.237, 21.932], [7.879, 8.736, 23.405], [5.52, 4.494, 16.894], [0.188, 8.734, 23.458], [2.795, 7.163, 19.281], [8.825, 6.097, 15.498], [8.847, 0.414, 17.515], [6.549, 1.827, 19.289], [1.038, 3.7, 18.229], [5.98, 2.57, 16.601], [7.835, 6.986, 21.449], [-0.137, 6.986, 21.638], [5.437, 5.236, 23.456], [6.172, 10.018, 18.003], [8.922, 6.658, 17.479], [4.0, 5.236, 21.928], [5.435, 1.736, 23.458], [2.582, 3.482, 21.444], [2.628, 1.738, 23.407], [6.125, 8.637, 15.378], [7.833, 3.49, 21.448], [8.751, 8.878, 19.549], [5.115, 10.488, 21.639], [3.754, 2.756, 14.75], [7.898, 1.916, 15.354], [2.343, 6.443, 15.685], [7.857, 4.792, 12.472], [1.174, 1.992, 12.328], [9.9, 0.658, 12.585], [7.076, 7.026, 19.175], [7.812, 6.745, 13.926], [4.07, 4.82, 15.58], [1.734, 10.739, 14.203], [3.86, 8.777, 19.864], [3.636, 10.458, 17.761], [3.168, 8.732, 15.337], [-0.146, 2.312, 15.955], [-0.243, 8.68, 17.753], [0.953, 10.603, 17.7], [9.064, 5.15, 19.824], [0.138, 9.148, 13.618]]}, "notes_on_the_results": {"known_limit": "Where our DFT code holds a lanthanide's 4f shell in the core, it uses pslibrary's PAW files with an added f projector. That projector was set by agreement with VASP, so a repeat in VASP isn't wholly independent. "}, "run_times": ["melt and quench of 2 cells with the learned potential PET-MAD, 64 runs (162 atoms): 2,085 to 5,682 s each on 4 vCPUs (AMD EPYC, Intel Xeon).", "r²SCAN relaxation in our DFT code, 128 runs (162 atoms): 158 to 825 s each on 16 vCPUs (AMD EPYC, Intel Xeon).", "HSE06 single point in our DFT code, 4 runs (162 atoms): 717 to 1,024 s each on 16 vCPUs (Intel Xeon)."]}